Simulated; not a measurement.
{"material": "Y₃Si₅ on AlGaN₂(000-1)", "family": "contacts to nitride semiconductors", "design": {"semiconductor": "AlGaN2", "face": "(000-1)", "contact": "Y3Si5"}, "name": "Y₃Si₅ on AlGaN₂(000-1)", "semiconductor": "AlGaN2", "semiconductor_face": "(000-1)", "contact": "Y3Si5", "contact_structure": "AlB₂ type with ordered vacancies", "contact_space_group": "P-62m", "spin": "none, so any magnetic order is left out", "terminating_element": null, "segregated_element": null, "method": "Periodic cells of alternating semiconductor and contact, each with two interfaces and its own orientation of the contact, which takes the strain. The learned potential PET-MAD chose each cell's endings and arrangement. Our DFT code then relaxed all but the semiconductor's middle in r²SCAN (with that build's own PAW datasets, at 510 eV). That build's own runs of the bulk crystals set its energies and levels against tables of the crystals' lattices, energies of formation and HSE06 band edges. Those tables and the comparison with measurements were made beforehand, with older builds of our DFT code. A barrier joins r²SCAN's Fermi level to the bulk's HSE06 band edges through the electrostatic potential in that middle, with spin–orbit coupling in the valence edge. It is the named face's, and the interface energy is the mean of that face's and the opposite one's. The interface energy is against the bulk semiconductor and the strained contact, whose strain energy is the learned potential's, at the chemical potentials given, which are in the middle of any range that is left free, and against the pure element for any added atoms. That with no reservoir has each cell at the potentials that favour it least, of those that the two crystals allow with the difference between the two mixed elements held as given. A relaxation has settled once its forces are under 0.12 eV/Å and the next step promises under 0.03 eV, or once they are under 0.35 eV/Å and two steps have gained under 0.03 eV.", "check_against_measurements": {"summary": "This method failed its comparison with measurements on such contacts. Against published electron barriers of 13 contacts on GaN and AlN, it was 1.16 eV off (root mean square), though studies of n-type and p-type layers differ by more than that among themselves. Within one study, the difference between two contacts was 1.00 eV off, which is worse than the 0.42 eV of predicting none. AlGaN₂, BN, most compounds and interface energies are unchecked. That comparison came before the search was made to favour stoichiometric faces, and a rerun of most of its cases was still worse than predicting none. The calculated gaps of GaN and AlN are 3.15 and 5.61 eV, against a measured 3.43 (Liu et al., MRS Proceedings) and 6.02 (Physical Review B 82, 075208, 2010). So these values are this method's, and aren't known to be a real contact's.", "properties": {}}, "notes": ["with one cell, the barrier is that of the arrangement found, and another search could give a different one", "across this face the ordered alloy is a stack of pure planes, and each face is tried with only three of its four endings, so which parent compound's layer the contact meets, and a surplus of up to a plane, needn't be a preference", "on this polar face the barrier is rough, as the potential's slope in the semiconductor's middle is followed in a straight line to the face", "every interface is clean and at 0 K; the search lets the outer 3 to 4 Å of each crystal mix, which for a reactive metal can take up most or all of the contact, as that may be only 11 Å thick", "the search is short and can miss the lowest arrangement, and the barriers have no image lowering or band bending", "the k-mesh is shifted to leave out the zone's centre, so states at a band's very edge aren't sampled; a negative barrier means that the Fermi level lies in the band, and its size is rough", "VASP supplied the band edges' small steps from the k-mesh to the true extrema, and the spin–orbit shift", "the two mixed elements' chemical potentials differ as the energies of formation of AlN and GaN do, or as nearly as the contact allows", "in choosing the cells, any more or less N than a stoichiometric face has was priced at whichever end of the semiconductor's range of chemical potentials favours it least", "AlGaN₂ is an ordered crystal, which stands for the alloy with equal parts", "the search could add or remove outer atoms, so the element that meets the contact needn't be the one that usually ends this face"], "electron_barrier_eV": 1.0, "hole_barrier_eV": 3.19, "hse06_band_gap_eV": 4.18, "interface_energy_J_per_m2": 0.37, "interface_energy_with_no_reservoir_J_per_m2": 1.34, "values_are": "means over the cells", "cells_without_a_result": 0, "barrier_standard_error_eV": 0.27, "barrier_standard_error_is": "from the 0.27 eV by which such a contact's cells usually scatter", "chemical_potentials_against_the_elements_eV": {"Al": -2.6, "Ga": -0.65, "N": -0.65, "Y": -0.96, "Si": -0.58}, "cells": [{"contact_face": "(0001)", "contact_strains_percent": [-5.3, -5.3], "area_angstrom2": 34.3, "formula": "Al15Ga17N34Si15Y12", "electron_barrier_eV": 1.0, "hole_barrier_eV": 3.19, "interface_energy_J_per_m2": 0.37, "rough_electron_barrier_at_the_opposite_face_eV": 0.83, "depth_of_the_deepest_atom_whose_bonding_differs_from_the_bulks_angstrom": 5.1, "k_mesh": [6, 6, 1], "largest_force_eV_per_angstrom": 0.051, "relaxation_settled": true, "thickest_mixed_layer_angstrom": 0.0, "contact_atoms": 27, "contact_atoms_over_3.6_angstrom_from_the_semiconductors": 19, "structure_from_the_learned_potential": {"lattice_angstrom": [[6.291, 0.0, 0.0], [3.145, 5.448, 0.0], [-2.949, -2.359, 36.485]], "species": ["Si", "Si", "Si", "Si", "Si", "Y", "Y", "Y", "N", "N", "N", "Ga", "Ga", "Ga", "N", "N", "N", "Ga", "Al", "Al", "Al", "Al", "N", "N", "N", "N", "Ga", "Ga", "Ga", "Ga", "N", "N", "N", "N", "Al", "Al", "Al", "Al", "N", "N", "N", "N", "Ga", "Ga", "Ga", "Ga", "N", "N", "N", "N", "Al", "Al", "Al", "Al", "N", "N", "N", "N", "Ga", "Ga", "Ga", "Ga", "N", "N", "N", "N", "Al", "Al", "Ga", "Al", "N", "N", "N", "N", "Y", "Y", "Y", "Si", "Si", "Si", "Si", "Si", "Y", "Y", "Y", "Si", "Si", "Si", "Si", "Si", "Y", "Y", "Y"], "cartesian_positions_angstrom": [[7.845, 5.045, -13.226], [2.382, -0.005, -13.163], [6.218, 1.403, -13.146], [2.363, 2.839, -13.139], [4.708, 3.224, -13.152], [3.675, 4.994, -10.828], [3.653, 1.436, -10.826], [6.772, 3.185, -10.749], [7.841, 5.065, -9.973], [1.573, 1.325, -9.934], [4.7, 3.241, -9.498], [4.705, -0.017, -8.152], [1.57, 0.952, -8.053], [3.456, 3.386, -7.781], [0.084, -0.107, -7.318], [3.051, -0.086, -7.286], [7.85, 2.764, -7.31], [5.92, 3.402, -7.657], [0.012, -0.004, -5.404], [7.866, 2.723, -5.386], [6.28, 5.456, -5.386], [4.718, 2.721, -5.338], [4.722, 0.898, -4.847], [6.3, 3.636, -4.816], [1.568, 0.912, -4.828], [3.14, 3.63, -4.821], [4.718, 0.908, -2.846], [6.291, 3.632, -2.846], [1.573, 0.908, -2.846], [3.145, 3.632, -2.846], [0.0, 0.0, -2.178], [7.864, 2.724, -2.178], [6.291, 5.448, -2.178], [4.718, 2.724, -2.178], [0.0, 0.0, -0.286], [7.864, 2.724, -0.286], [6.291, 5.448, -0.286], [4.718, 2.724, -0.286], [4.718, 0.908, 0.286], [6.291, 3.632, 0.286], [1.573, 0.908, 0.286], [3.145, 3.632, 0.286], [4.718, 0.908, 2.252], [6.291, 3.632, 2.252], [1.573, 0.908, 2.252], [3.145, 3.632, 2.252], [0.0, 0.0, 2.919], [7.864, 2.724, 2.919], [6.291, 5.448, 2.919], [4.718, 2.724, 2.919], [-0.001, 0.002, 4.8], [7.866, 2.726, 4.801], [6.292, 5.448, 4.8], [4.719, 2.723, 4.802], [4.716, 0.906, 5.403], [6.292, 3.632, 5.395], [1.573, 0.907, 5.392], [3.147, 3.635, 5.396], [1.57, 0.9, 7.328], [6.282, 3.631, 7.334], [3.162, 3.646, 7.338], [4.711, 0.91, 7.353], [1.579, 2.722, 7.994], [4.72, 2.726, 8.035], [6.276, 5.442, 8.043], [6.294, 0.012, 8.048], [6.262, 5.404, 9.903], [4.725, 2.719, 9.904], [1.635, 2.741, 9.893], [6.261, 0.039, 9.912], [4.686, 0.908, 10.517], [3.205, 3.672, 10.574], [6.255, 3.634, 10.619], [1.574, 0.864, 10.748], [4.05, 4.506, 12.562], [6.894, 2.522, 12.58], [3.731, 1.016, 12.609], [5.696, 0.429, 14.648], [2.549, 3.113, 14.656], [6.442, 4.497, 14.673], [4.896, 2.682, 14.682], [1.745, 0.864, 14.725], [6.935, 2.59, 16.828], [3.798, 0.963, 16.825], [3.952, 4.497, 16.826], [1.755, 0.867, 18.982], [4.895, 2.686, 18.984], [2.557, 3.106, 18.987], [5.704, 0.451, 18.988], [6.434, 4.5, 18.989], [6.938, 2.579, 21.13], [3.787, 0.969, 21.132], [3.966, 4.506, 21.131]]}, "structure_relaxed_in_r2scan": {"lattice_angstrom": [[6.291, 0.0, 0.0], [3.145, 5.448, 0.0], [-2.938, -2.307, 36.473]], "species": ["Si", "Si", "Si", "Si", "Si", "Y", "Y", "Y", "N", "N", "N", "Ga", "Ga", "Ga", "N", "N", "N", "Ga", "Al", "Al", "Al", "Al", "N", "N", "N", "N", "Ga", "Ga", "Ga", "Ga", "N", "N", "N", "N", "Al", "Al", "Al", "Al", "N", "N", "N", "N", "Ga", "Ga", "Ga", "Ga", "N", "N", "N", "N", "Al", "Al", "Al", "Al", "N", "N", "N", "N", "Ga", "Ga", "Ga", "Ga", "N", "N", "N", "N", "Al", "Al", "Ga", "Al", "N", "N", "N", "N", "Y", "Y", "Y", "Si", "Si", "Si", "Si", "Si", "Y", "Y", "Y", "Si", "Si", "Si", "Si", "Si", "Y", "Y", "Y"], "cartesian_positions_angstrom": [[7.844, 4.992, -13.212], [2.375, -0.03, -13.188], [6.25, 1.332, -13.167], [2.364, 2.774, -13.151], [4.726, 3.169, -13.101], [3.682, 4.93, -10.874], [3.67, 1.355, -10.883], [6.797, 3.132, -10.803], [7.852, 4.997, -9.953], [1.581, 1.26, -9.939], [4.7, 3.168, -9.378], [4.694, 0.057, -8.183], [1.564, 0.925, -8.078], [3.391, 3.382, -7.831], [0.063, -0.118, -7.308], [3.051, -0.098, -7.28], [7.838, 2.73, -7.3], [5.917, 3.399, -7.699], [0.006, -0.003, -5.417], [7.861, 2.72, -5.395], [6.28, 5.456, -5.399], [4.723, 2.733, -5.35], [4.72, 0.91, -4.836], [6.299, 3.641, -4.791], [1.566, 0.909, -4.812], [3.141, 3.632, -4.805], [4.718, 0.908, -2.846], [6.291, 3.632, -2.846], [1.573, 0.908, -2.846], [3.145, 3.632, -2.846], [0.0, 0.0, -2.178], [7.864, 2.724, -2.178], [6.291, 5.448, -2.178], [4.718, 2.724, -2.178], [0.0, 0.0, -0.286], [7.864, 2.724, -0.286], [6.291, 5.448, -0.286], [4.718, 2.724, -0.286], [4.718, 0.908, 0.286], [6.291, 3.632, 0.286], [1.573, 0.908, 0.286], [3.145, 3.632, 0.286], [4.718, 0.908, 2.252], [6.291, 3.632, 2.252], [1.573, 0.908, 2.252], [3.145, 3.632, 2.252], [0.0, 0.0, 2.919], [7.864, 2.724, 2.919], [6.291, 5.448, 2.919], [4.718, 2.724, 2.919], [-0.007, 0.002, 4.812], [7.862, 2.726, 4.813], [6.288, 5.447, 4.812], [4.714, 2.723, 4.815], [4.711, 0.906, 5.395], [6.287, 3.632, 5.384], [1.568, 0.907, 5.382], [3.143, 3.636, 5.387], [1.561, 0.901, 7.338], [6.277, 3.629, 7.344], [3.152, 3.647, 7.35], [4.701, 0.908, 7.366], [1.573, 2.722, 7.972], [4.711, 2.726, 8.008], [6.266, 5.439, 8.02], [6.284, 0.013, 8.028], [6.256, 5.408, 9.912], [4.711, 2.716, 9.907], [1.617, 2.742, 9.907], [6.245, 0.034, 9.928], [4.668, 0.912, 10.474], [3.199, 3.675, 10.541], [6.243, 3.626, 10.573], [1.563, 0.866, 10.692], [4.129, 4.491, 12.571], [6.898, 2.478, 12.6], [3.755, 1.048, 12.631], [5.72, 0.421, 14.643], [2.582, 3.099, 14.649], [6.47, 4.492, 14.661], [4.926, 2.673, 14.678], [1.769, 0.854, 14.706], [6.947, 2.557, 16.812], [3.8, 0.984, 16.807], [4.01, 4.49, 16.817], [1.771, 0.861, 18.978], [4.916, 2.674, 18.973], [2.579, 3.095, 18.981], [5.715, 0.434, 18.974], [6.452, 4.492, 18.98], [6.945, 2.539, 21.126], [3.783, 0.991, 21.127], [4.016, 4.503, 21.124]]}}], "notes_on_the_results": {"notes": ["the search could add or remove atoms at the chemical potentials given, as if from a reservoir, and the interface energy includes what that gained; had the two crystals been their only source, with pure elements left over or the alloy's proportions shifted, the same cells would give 1.34 J/m², or less if those elements reacted in turn"]}, "run_times": ["structure search with the learned potential PET-MAD (93 atoms): 494 s on 16 vCPUs (AMD EPYC).", "r²SCAN relaxation of a contact's cell in our DFT code (93 atoms): 114 s on 16 vCPUs (AMD EPYC).", "r²SCAN single point of a contact's cell in our DFT code (93 atoms): 52 s on 16 vCPUs (AMD EPYC).", "r²SCAN single point of the bulk semiconductor in our DFT code (4 atoms): 4 s on 16 vCPUs (AMD EPYC).", "r²SCAN single points of the bulk references in our DFT code, 3 runs (2 to 8 atoms): 4 to 13 s each on 8 vCPUs (AMD EPYC, Intel Xeon).", "r²SCAN single points of the bulk references in our DFT code, 4 runs (1 to 4 atoms): 4 to 7 s each on 16 vCPUs (AMD EPYC)."]}